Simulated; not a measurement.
{"property": "charge levels of a point defect", "host": "polar orthorhombic HfO₂", "formula": "HfO2", "space_group": "Pca2_1", "defect": "Ti on a site of Hf", "symbol": "Ti_Hf", "method": "The defects' values and the gaps are calculated by DFT, and not measured. The main ones are the hybrid HSE06's, with PBE0's and r²SCAN's beside them where those were obtained. The program is the DFT code, a plane-wave PAW code, at 420 eV, with one mean-value k-point in each supercell. In every functional the cell is held at r²SCAN's lattice, and the host's sites and the distances between them are r²SCAN's. At each charge r²SCAN relaxed many starts in the small cell (sites, bonds made or broken, spins and random moves), and the best of those in the main cell. HSE06 then relaxed the best few at the charges that might be stable, with further starts where a carrier might settle on one atom. PBE0, whose gap is wider, relaxed HSE06's lowest states again. Charged cells have Kumagai and Oba's correction (Phys. Rev. B 89, 195205), by our own code, with the static permittivity. Band edges are the perfect crystal's in the same functional, a hybrid's from a coarse mesh plus r²SCAN's change to a fine one, and they aren't shifted to the measured gap. As a check of the size, r²SCAN's lowest structures were relaxed again in the large cell. There is no spin–orbit coupling, dispersion term or vibrational energy. Each run's spin is collinear and fixed. Open shells with no net spin were tried only on dangling bonds in a covalent crystal, or where some moments had turned over by themselves. Holes on separate anions were mostly tried only with parallel spins, so their net spin is undecided.", "known_error": "Against 60 measured levels of pairs, most of them in Si and none a deep one in an oxide, this method's HSE06 missed by 0.09 eV on average and by at most 0.42, so close levels or spins may be in the wrong order, and 14 of the 60 came out metastable or at or beyond a band's edge. Against 18 measured binding energies HSE06 missed by 0.21 eV on average and by at most 0.74, nearly always binding too strongly. Other functionals' values weren't checked against measurements. Levels in wide-gap oxides and nitrides are probably less sure, since they move with the share of exact exchange. The large cell moved about 95% of r²SCAN's levels and bindings by 0.09 eV or less, though it tends to move a layered host's further. Searching 61 defects again, with three times the random moves, found a lower state in HSE06 for 5 of them, by 0.2 to 0.5 eV, and at 7 of 183 stable charges.", "definitions": "Each charge has the lowest sites, shape and spin that were found for it, so a level may join states on unlike sites. Levels are thermodynamic. Stable charges, structures and unlabelled values are HSE06's. A level at or just beyond an edge is of a localised state, and may lie inside the real gap, above all where HSE06's is too narrow. Another functional's values are for the same charges, from its own valence band, and may lie outside its own gap. They're left out where no such state was obtained in it, or its lowest isn't counted. A state isn't counted if a carrier has over 30% of its weight spread on the far half of the atoms, so shallow, hydrogen-like levels are missing, and such a donor or acceptor shows as charged across the gap. Nor is one in which the host breaks down at an extreme charge, by joining its anions with more holes than the parts bring or by further atoms leaving their sites, though most that have a milder charge's shape do count, as do most pairs with v_O at +2. Such states weren't searched in full. A state's energy is its cell's less the perfect cell's, with its electrons exchanged at the valence band's top and no reservoir for its atoms. Its nearest atoms are in Å from its middle. An atom's moment is the spin in its share of the cell, which can be a neighbour's dangling bond's. A small v is a vacancy.", "notes_with_values_in_HSE06_unless_they_name_another_method": ["At charges of +5 and above the search is much less sure in this polar host. In HSE06, like defects in polar HfO₂ and Hf₀.₅Zr₀.₅O₂ differed there by up to 2 eV.", "Some of these results are doubtful; see the notes after them."], "band_gap_eV": {"HSE06": 6.08, "PBE0": 6.85, "r2SCAN": 4.94}, "stable_charges_in_HSE06": [2, 1, 0, -1, -2], "charge_transition_levels": [{"transition": "(+2/+1)", "above_valence_band_eV": {"HSE06": 0.42, "PBE0": 0.81}, "below_conduction_band_in_HSE06_eV": 5.66}, {"transition": "(+1/0)", "above_valence_band_eV": {"HSE06": 0.5, "PBE0": 0.88, "r2SCAN": -0.1, "r2SCAN_in_the_large_cell": -0.1}, "below_conduction_band_in_HSE06_eV": 5.59}, {"transition": "(0/-1)", "above_valence_band_eV": {"HSE06": 3.72, "PBE0": 4.11, "r2SCAN": 3.3, "r2SCAN_in_the_large_cell": 3.29}, "below_conduction_band_in_HSE06_eV": 2.36}, {"transition": "(-1/-2)", "above_valence_band_eV": {"HSE06": 5.21, "PBE0": 5.61, "r2SCAN": 4.36, "r2SCAN_in_the_large_cell": 4.37}, "below_conduction_band_in_HSE06_eV": 0.87}], "states": [{"method": "HSE06", "charge": 2, "stable_for_fermi_levels_eV": [0.0, 0.42], "net_spin_μB": 2, "structure": "One Ti lies on a 7-fold site of Hf, with 7 O at 1.90 to 2.25 Å. Its largest moments, in μB, are 0.85 on O, 0.53 on O and 0.48 on O.", "energy_eV": {"HSE06": 13223.522}, "of_which_Kumagai_Oba_correction_eV": -0.001, "nearest_atoms": ["Ti 0.00 0.00 0.00", "O 0.61 1.67 -0.67", "O -1.02 -1.13 -1.19", "O 1.26 -0.72 1.28", "O -1.57 1.22 -0.57", "O 1.52 -0.78 -1.18", "O -1.25 -1.10 1.29", "O -0.51 1.21 1.82"], "next_state_found": {"method": "HSE06", "higher_by_eV": {"HSE06": 0.22}, "net_spin_μB": 2, "structure": "One Ti lies on a 7-fold site of Hf, with 7 O at 1.90 to 2.27 Å. Its largest moments, in μB, are 0.74 on O, 0.53 on O and 0.46 on O."}}, {"method": "HSE06", "charge": 1, "stable_for_fermi_levels_eV": [0.42, 0.5], "net_spin_μB": 1, "structure": "One Ti lies on a 7-fold site of Hf, with 7 O at 1.89 to 2.25 Å. Its largest moments, in μB, are 0.59 on O and 0.38 on O.", "energy_eV": {"HSE06": 13223.945}, "of_which_Kumagai_Oba_correction_eV": -0.069, "nearest_atoms": ["Ti 0.00 0.00 0.00", "O 0.61 1.60 -0.79", "O 1.32 -0.84 1.14", "O -0.98 -1.16 -1.29", "O -0.50 1.07 1.70", "O -1.22 -1.23 1.17", "O -1.62 1.16 -0.75", "O 1.59 -0.88 -1.34"], "next_state_found": {"method": "HSE06", "higher_by_eV": {"HSE06": 0.05}, "net_spin_μB": 1, "structure": "One Ti lies on a 7-fold site of Hf, with 7 O at 1.85 to 2.28 Å. Its largest moments, in μB, are 0.83 on O."}}, {"method": "HSE06", "charge": 0, "stable_for_fermi_levels_eV": [0.5, 3.72], "net_spin_μB": 0, "structure": "One Ti lies on a 7-fold site of Hf, with 7 O at 1.85 to 2.45 Å.", "energy_eV": {"HSE06": 13224.445}, "of_which_Kumagai_Oba_correction_eV": 0, "nearest_atoms": ["Ti 0.00 0.00 0.00", "O 0.89 1.46 -0.71", "O -0.46 0.91 1.69", "O -1.66 0.90 -0.71", "O -0.90 -1.35 -1.25", "O 1.38 -1.01 1.14", "O -1.19 -1.43 1.23", "O 1.70 -1.12 -1.36"]}, {"method": "HSE06", "charge": -1, "stable_for_fermi_levels_eV": [3.72, 5.21], "net_spin_μB": 1, "structure": "One Ti lies on a 7-fold site of Hf, with 7 O at 2.03 to 2.39 Å. Its largest moments, in μB, are 0.90 on Ti.", "energy_eV": {"HSE06": 13228.169}, "of_which_Kumagai_Oba_correction_eV": 0.223, "nearest_atoms": ["Ti 0.00 0.00 0.00", "O -0.94 1.63 -0.76", "O 1.70 0.97 -0.76", "O 0.50 0.98 1.79", "O -1.45 -0.98 1.19", "O 1.18 -1.37 1.21", "O 1.03 -1.40 -1.31", "O -1.66 -1.05 -1.36"]}, {"method": "HSE06", "charge": -2, "stable_for_fermi_levels_eV": [5.21, 6.08], "net_spin_μB": 2, "structure": "One Ti lies on a 7-fold site of Hf, with 7 O at 2.15 to 2.40 Å. Its largest moments, in μB, are 1.65 on Ti.", "energy_eV": {"HSE06": 13233.382}, "of_which_Kumagai_Oba_correction_eV": 0.613, "nearest_atoms": ["Ti 0.00 0.00 0.00", "O -0.95 1.75 -0.79", "O -1.50 -0.98 1.24", "O 0.53 1.02 1.87", "O 1.74 1.07 -0.85", "O 1.20 -1.42 1.27", "O 1.11 -1.44 -1.34", "O -1.67 -1.05 -1.37"]}], "search": {"charges_tried": [-8, -7, -6, -5, -4, -3, -2, -1, 0, 1, 2, 3], "r2SCAN_relaxations_in_the_small_cell": 737, "r2SCAN_relaxations_in_the_main_cell": 80, "HSE06_relaxations": 50}, "host_crystal": {"lattice": "relaxed in r²SCAN", "primitive_cell_Å": ["0.0000 5.0304 0.0000", "0.0000 0.0000 5.0591", "5.2463 0.0000 0.0000"], "atoms_Å": ["Hf 0.1704 1.1720 0.0018", "Hf 5.0759 3.8585 2.5313", "Hf 2.4527 1.1720 2.5313", "Hf 2.7936 3.8585 0.0018", "O 0.6975 2.1630 1.8247", "O 4.5489 2.8675 4.3542", "O 1.9257 2.1630 4.3542", "O 3.3206 2.8675 1.8247", "O 1.2181 4.8348 3.7957", "O 4.0283 0.1956 1.2662", "O 1.4051 4.8348 1.2662", "O 3.8412 0.1956 3.7957"], "static_permittivity_in_r2SCAN_xx_yy_zz": [19.2, 23.7, 22.0], "supercells": {"small": {"atoms": 96, "nearest_image_Å": 10.5}, "main": {"atoms": 144, "nearest_image_Å": 12.4, "matrix": [[-2, 1, -1], [1, -2, -1], [-1, -2, 1]], "k_point": [0.188, 0.187, -0.25]}, "large": {"atoms": 312, "nearest_image_Å": 16}}}, "notes_on_the_results": {"notes_with_values_in_HSE06_unless_they_name_another_method": ["In HSE06 this host's cell holds several electrons about 0.5 eV under the conduction band even around isovalent Zr, so a level within 0.7 eV of that band may be partly the host's own.", "As the cell gives it, Ti_Hf would also take the charge -5 and -7 within 0.7 eV of the conduction band. That isn't counted, as those electrons may be the host's own, and so may those of any level as near to that band.", "Ti_Hf(+2) has a state in which atoms of the host have joined or left their sites to take the further holes, which isn't counted. It would lie under the less positive charges for a Fermi level below 0.74 eV. The state that is given lies 0.55 eV above it.", "Ti_Hf(+3) has a state in which atoms of the host have joined or left their sites to take the further holes, which isn't counted. It would lie under the less positive charges for a Fermi level below 0.68 eV.", "In HSE06 the host traps a hole by itself, 0.30 eV from the band's edge, so a further one that a defect holds no more than 0.05 eV deeper isn't counted."]}, "run_times": ["search of many r²SCAN relaxations, four at a time, in the small cell, 12 runs (96 atoms): 1,862 to 8,458 s each on 16 vCPUs (AMD EPYC, Intel Xeon).", "r²SCAN relaxation, in the main cell, 81 runs: 77 to 943 s each on 8 vCPUs (AMD EPYC, Intel Xeon).", "HSE06 band edges, in the primitive cell (12 atoms): 27 s on 32 vCPUs (AMD EPYC).", "r²SCAN band edges, in the primitive cell, 2 runs (12 atoms): 8 to 29 s each on 32 vCPUs (AMD EPYC).", "HSE06 relaxation, in the main cell, 51 runs: 7 to 42 s each on one H100.", "r²SCAN relaxation, in the large cell, 11 runs: 5 to 26 s each on one H100.", "PBE0 relaxation, in the main cell, 12 runs: 7 to 24 s each on one H100.", "PBE0 band edges, in the primitive cell (12 atoms): 25 s on 32 vCPUs (AMD EPYC)."]}